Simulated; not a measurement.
{"formula": "LaRhPt", "space_group": "P-6m2", "property": "plasma frequency and Fermi velocity", "method": {"name": "r²SCAN", "program": "The DFT code and BoltzTraP2 26.3.1", "known_error": "In our tests on 28 metals, its plasma frequencies missed the measured ones by 13% in the median and were mostly too high, most of all in the magnets Fe and FeSn, at 1.7 and 2.6 times the measured."}, "notes": ["BoltzTraP2 interpolated the bands from 576 irreducible k-points. The sums over the Fermi surface are at 300 K, without spin–orbit coupling. The plasma frequency is Drude's, unscreened. All electrons are taken to have one mean free path λ, which isn't calculated. Correlations that make electrons heavier are left out."], "structure": {"cell": {"a": 4.368, "c": 4.047}, "sites": [["La", "1a", 0, 0, 0], ["Rh", "1d", "1/3", "2/3", 0.5], ["Pt", "1f", "2/3", "1/3", 0.5]], "relaxed_in": "r²SCAN", "starting_structure": "a calculated one from the Alexandria database"}, "values": {"plasma_frequency_eV": 1.65, "rms_fermi_velocity_1e5_m_per_s": 3.89, "resistivity_times_mean_free_path_1e-16_ohm_m2": 81.6, "lowest_plasma_frequency_eV": 1.55, "highest_plasma_frequency_eV": 1.82, "resistivity_times_mean_free_path_along_best_axis_1e-16_ohm_m2": 71.4, "resistivity_times_mean_free_path_along_worst_axis_1e-16_ohm_m2": 87.9}, "ground_state": {"method": "r²SCAN", "program": "dft", "energy_above_hull_meV_per_atom": 62, "magnetic_order": "none"}, "notes_on_the_results": {"notes": ["The plasma frequency is 1.55 eV in the ab plane and 1.82 along c, with a root mean square of 1.65. On their own k-mesh, these sums have 0.15 states per eV and atom at the Fermi level.", "The resistivity times λ is 87.9 × 10⁻¹⁶ Ω m² in the ab plane and 71.4 along c, with a harmonic mean of 81.6.", "The remaining notes are on the crystal's structure and ground state.", "The crystal lies 62 meV per atom above another structure of this formula, one built by analogy with a form of CeRhPt, in space group Imma."]}, "run_times": {"this_property": ["r²SCAN single point with band energies, 5 runs (3 atoms, 810 k-points): from 6 s (bands at 112 k-points) to 18 s (bands at 243 k-points) on 4 vCPUs (Intel Xeon), summing to 61 s.", "BoltzTraP2, band interpolation and Boltzmann transport, 3 runs (3 atoms): from 3 s (3 bands, 112 irreducible k-points) to 7 s (4 bands, 576 irreducible k-points) on 4 vCPUs (AMD EPYC), summing to 16 s.", "Together these used 5.1 vCPU-minutes."]}}